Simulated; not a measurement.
{"material": "amorphous Sn₃₉In₂₄Ga₂₁Zn₁₆ oxide", "nominal_atomic_percent": {"Ga": 8.03, "In": 9.18, "O": 61.76, "Sn": 14.91, "Zn": 6.12}, "how_its_cells_were_made": "The learned potential PET-MAD-S 1.6 cooled 6 melts of about 101 atoms (starting temperature 3300 to 3900 K) at 72 to 85 K/ps, with its pressure corrected to DFT's, to 45% of their starting temperature, and then to 300 K in a few ps. VASP, in r²SCAN+rVV10 without spin, then relaxed each glass's atoms and volume at 0 K. Springs kept the hot anions from pairing. So fast a quench leaves more disorder than a real glass has, and the composition may really crystallise or unmix.", "cell": "Number 6 of 6. One cell's values scatter about the glass's.", "atoms_in_the_cell": {"Ga": 8, "In": 10, "O": 63, "Sn": 15, "Zn": 6}, "structure": {"method": "A learned potential's quench, last relaxed in r²SCAN+rVV10 by our DFT code.", "cubic_cell_side_angstrom": 10.887, "positions_angstrom": {"Ga": [[1.68, 6.2, 1.45], [5.49, 7.62, 10.28], [8.99, 8.42, 6.27], [5.85, 10.32, 2.28], [4.27, 7.42, 2.3], [6.92, 4.41, 5.96], [3.21, 7.02, 8.34], [2.6, 4.23, 10.05]], "In": [[5.02, 1.8, 10.85], [7.31, 2.05, 8.22], [0.41, 9.64, 4.29], [4.82, 2.0, 6.51], [9.59, 6.87, 2.86], [9.82, 0.45, 7.19], [0.2, 6.92, 9.91], [9.24, 3.05, 3.28], [1.19, 9.61, 8.26], [2.76, 9.47, 0.5]], "O": [[8.25, 5.07, 7.28], [4.72, 9.12, 1.48], [3.16, 9.95, 7.55], [7.88, 7.86, 7.64], [0.95, 8.86, 10.34], [10.67, 8.19, 5.67], [2.86, 2.51, 6.74], [8.52, 3.82, 5.09], [6.16, 6.09, 5.62], [0.72, 10.85, 6.14], [9.08, 10.45, 10.86], [4.14, 7.52, 6.82], [6.31, 9.16, 9.61], [8.01, 0.11, 8.25], [1.88, 2.94, 0.47], [8.83, 10.22, 5.57], [9.95, 5.27, 9.42], [8.61, 1.29, 2.55], [6.4, 0.39, 0.84], [2.15, 8.46, 4.96], [6.03, 3.62, 7.45], [2.62, 5.14, 2.56], [0.44, 0.6, 8.76], [4.33, 3.63, 10.24], [1.32, 3.42, 8.95], [1.47, 7.5, 7.88], [0.37, 3.16, 2.7], [5.82, 9.56, 6.3], [9.36, 2.44, 7.62], [8.43, 7.36, 4.77], [3.69, 0.09, 10.3], [0.21, 5.93, 4.16], [10.74, 6.23, 1.16], [3.86, 1.48, 1.82], [3.38, 5.21, 8.36], [5.79, 0.79, 3.62], [2.59, 5.35, 5.42], [5.27, 1.13, 8.43], [2.51, 7.82, 1.83], [8.63, 4.7, 2.21], [7.0, 9.46, 3.49], [1.12, 0.37, 0.8], [4.71, 8.19, 4.08], [2.81, 2.72, 3.86], [0.4, 5.33, 6.95], [10.0, 9.25, 7.97], [8.9, 7.65, 10.14], [10.46, 8.83, 2.61], [6.85, 1.54, 6.08], [5.96, 3.41, 1.84], [0.47, 3.04, 5.4], [5.29, 3.58, 4.9], [6.07, 6.43, 8.89], [2.05, 5.94, 10.53], [7.54, 7.06, 2.2], [7.09, 2.34, 10.24], [3.84, 8.25, 9.63], [3.7, 0.37, 5.29], [5.34, 5.98, 3.14], [5.15, 6.51, 0.75], [9.8, 2.53, 0.1], [7.55, 5.05, 10.66], [1.31, 0.53, 3.62]], "Sn": [[8.22, 1.27, 0.62], [1.84, 1.77, 2.11], [6.97, 10.76, 5.07], [1.18, 6.85, 5.82], [8.14, 6.09, 9.02], [6.67, 5.29, 1.56], [8.39, 9.36, 9.27], [4.86, 2.54, 3.23], [4.7, 10.17, 8.8], [6.63, 7.46, 3.99], [1.92, 1.4, 5.39], [3.86, 9.23, 5.68], [1.46, 4.34, 3.95], [9.88, 4.03, 6.6], [0.62, 1.95, 10.12]], "Zn": [[4.41, 5.47, 4.86], [9.5, 4.53, 0.36], [5.23, 4.63, 8.9], [2.06, 4.18, 7.26], [10.62, 9.76, 0.94], [6.06, 7.44, 7.08]]}}, "density": {"method": "The volume that VASP's r²SCAN+rVV10 gave after the learned potential's quench.", "known_error": "It was 4% from the measured density (root mean square) in 45 oxide glasses and dense films.", "g_per_cm3": 6.29}, "thermal_conductivity": {"method": "Calculated by the harmonic theory of Allen and Feldman, in r²SCAN+rVV10 without spin, by our plane-wave PAW DFT code. That relaxed the cell's atoms again at its volume, to 0.003 eV/Å, and found its force constants by perturbation theory, at 500 eV and Γ. They were interpolated to 4×4×4 wavevectors, with the long-ranged forces of the Born charges. A mode's diffusivity sums its couplings to the others by the heat flux, and we gave that sum's delta function a Gaussian's standard deviation of 1 meV, which is four spacings of the lower half of the modes. The modes have Bose–Einstein statistics, and the structure is frozen at every temperature. Anharmonicity, the long free paths of sound waves, any electrons' heat and a film's interfaces are left out.", "known_error": "It usually reads low, and it failed its check on films. For about 55 bulk oxide glasses at room temperature, it gave a median 0.8 of the measured value, and 0.65 to 1.1 for eight in ten. About a quarter of those were measured as diffusivities, which we multiplied by our own heat capacities. For 19 oxide and nitride films the median was 0.8 too, but that range was 0.5 to 1.6, and it predicted the changes between one laboratory's films no better than assuming none. In–Zn and In–Ga–Zn oxides read 0.45 to 0.75, and no oxide of Hf or Zr could be checked. Other temperatures are nearly unchecked, and the cold values can be much lower still, as Si₃N₄'s was at 100 K.", "at_300_k_w_per_m_k": 0.784, "along_x_y_and_z_at_300_k_w_per_m_k": [0.799, 0.79, 0.764], "by_temperature_w_per_m_k": {"100 K": 0.425, "150 K": 0.567, "200 K": 0.666, "250 K": 0.735, "300 K": 0.784, "400 K": 0.845, "500 K": 0.878, "600 K": 0.897}}, "dielectric_response": {"method": "Perturbation theory in r²SCAN+rVV10 by our DFT code, on a shifted 2×2×2 mesh, with the ions' part from the harmonic modes at Γ. One soft mode can dominate that part in a cell.", "known_error": "These weren't themselves checked against measurements. In 356 oxide cells both constants were a median 2% above those of a method in VASP, whose static constant erred by about 25% against measured oxides. That one was 1.6 to 1.8 times too high for five of nine films with much La or Zr, and only 0.4 to 0.6 of the four highest measured constants, those of Nb₂O₅, SrTa₂O₆, LaLuO₃ and a bismuth borate.", "electronic_dielectric_constant": 4.17, "static_dielectric_constant": 13.8, "mean_born_charges_e": {"Ga": 2.99, "In": 3.32, "O": -2.06, "Sn": 3.96, "Zn": 2.23}}, "run_times": ["r²SCAN+rVV10 relaxation, perturbation theory with a field and Allen–Feldman sums in our DFT code (102 atoms): 745 s on 16 vCPUs (AMD EPYC)."]}